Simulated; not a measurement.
{"formula": "NiMn2O4", "space_group": "Fdd2", "property": "refractive index and optical absorption", "method": {"name": "r²SCAN+U by independent particles, moved to HSE06's gap, without excitons, local fields, phonons or spin–orbit coupling", "program": "dft", "known_error": "We have no test on magnets, and in our tests on 54 other crystals with direct gaps over 1.2 eV, it missed the refractive index measured below the gap by 3% on average."}, "notes": ["In a magnet one shift for all transitions is crude, and those within an ion's own shell, which colour many such crystals, are missing.", "The onsets share the error of HSE06's gap. In our tests on 44 magnetic insulators of 3d metals, HSE06 missed the measured gap, mostly an edge of absorption, by 0.7 eV on average, and was usually too wide.", "Coordinates of k are in the reciprocal axes of the conventional cell.", "The remaining notes are on the crystal's structure and ground state.", "In our tests on oxides, the gap in r²SCAN with a U missed measured ones by 0.5 eV on average, and was about as often too wide as too narrow.", "r²SCAN+U can choose the wrong magnetic order, or give one to a crystal that really has none."], "values": {"refractive_index_at_long_wavelengths": 2.17, "electronic_permittivity": 4.72, "refractive_index_at_589_nm": 2.27, "refractive_index_at_589_nm_by_polarisation": {"along a": 2.36, "along b": 2.08, "along c": 2.35}, "birefringence_at_long_wavelengths": 0.271, "birefringence_at_589_nm": 0.286, "abbe_number": 14, "onset_of_direct_absorption_at_1_per_μm_eV": 2.95, "onset_above_band_gap_eV": 0.08, "onset_of_direct_absorption_at_10_per_μm_eV": 4.13, "direct_absorption_at_589_nm_per_μm": 0, "efficiency_of_an_ideal_solar_cell_0.5_μm_thick_by_direct_absorption_percent": 4.9}, "structure": {"cell": {"a": 8.3, "b": 9.401, "c": 7.722}, "sites": [["Ni", "8a", 0, 0, 0], ["Mn", "16b", 0.1168, 0.127, 0.6083], ["O", "16b", 0.0999, 0.115, 0.3593], ["O", "16b", 0.1152, 0.3798, 0.1059]], "relaxed_in": "r²SCAN+U (U = 2.4 eV on Ni and 1.7 eV on Mn)", "starting_structure": "a calculated one from the Materials Project"}, "ground_state": {"method": "r²SCAN+U", "program": "dft", "energy_above_hull_meV_per_atom": 68, "magnetic_order": "antiferromagnetic"}, "notes_on_the_results": {"notes": ["Every transition is moved up by 1.38 eV, which makes the least direct gap 2.95 eV, as in HSE06. The band gap in HSE06 is 2.87 eV, and without phonons nothing is absorbed between the two.", "The transition across r²SCAN+U's least direct gap, at a point near k = (0.92, 0.5, 0), is weak: its Kane energy 2|p|²/m is 0.12 eV, as a mean over polarisations (0.00 along a, 0.34 along b and 0.00 along c). The first transition at that point whose mean Kane energy is 1 eV or more lies 2.98 eV higher.", "Some polarisation reaches 1 per μm at 2.95 eV, and at 3.11 eV all of them do, a spread of 0.16 eV. By axis, it is first reached at 3.11 eV along a, 2.95 eV along b and 3.11 eV along c.", "Up to 10 eV, the mean ε₂, smoothed by 0.1 eV, has peaks of 1.2 at 3.4 eV, 4.9 at 5.7 eV and 5.6 at 7.0 eV.", "Sunlight (AM1.5G) offers 2.6 mA/cm² above the band gap of 2.87 eV, of which a film 500 nm thick on a mirror, with no reflection at its front, absorbs 2.1 by direct transitions. With only the radiative loss of a perfect absorber with that gap, a film's efficiency would be 4.9%.", "The remaining notes are on the crystal's structure and ground state.", "The crystal lies 68 meV per atom above another structure of this formula, one built by analogy with a form of NiAl₂O₄, in space group P4_122."]}, "run_times": {"this_property": ["HSE06 single point with band energies (14 atoms, 4×4×4 k-mesh, bands at 4 k-points, spin-polarised): 82 s on 16 vCPUs (Intel Xeon).", "r²SCAN+U single point with independent-particle optics (14 atoms, 256 k-points, 139 bands, k·p interpolation between the k-points, spin-polarised): 2.0 min on 16 vCPUs (Intel Xeon).", "r²SCAN+U single point with independent-particle optics (14 atoms, 256 k-points, 1 k-point for the optics, 50 empty bands, spin-polarised): 1.8 min on 16 vCPUs (Intel Xeon).", "Together these used 82 vCPU-minutes."]}}